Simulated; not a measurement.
{"formula": "C12H12N2O5", "space_group": "P-1", "property": "band gap", "method": {"name": "HSE06, without phonons or spin–orbit coupling, but for the values that name the coupling", "program": "dft", "known_error": ""}, "notes": ["HSE06's band edges were sought on its k-mesh, at points where the ground state's bands lie at or near their edges, and where its own levels pointed to a narrower gap. So a place that symmetry doesn't fix is usually taken from those bands, and is only rough.", "Coordinates of k are in the reciprocal axes of the conventional cell."], "values": {"band_gap_eV": 3.49, "gap_type": "indirect", "valence_top_at": "near k = (−0.05, 0.3, 0.17)", "conduction_bottom_at": "zone-boundary point k = (0.5, 0, 0.5)", "least_direct_gap_eV": 3.63, "least_direct_gap_at": "near k = (−0.4, 0.09, 0.24)", "band_gap_with_spin_orbit_eV": 3.49}, "structure": {"cell": {"a": 5.156, "b": 8.616, "c": 12.755, "alpha": 79.66, "beta": 80.38, "gamma": 85.48}, "sites": [["C", "2i", 0.034, 0.1355, 0.2806], ["C", "2i", 0.035, 0.792, 0.6184], ["C", "2i", 0.0671, 0.6846, 0.4241], ["C", "2i", 0.0734, 0.6335, 0.3269], ["C", "2i", 0.0755, 0.8889, 0.8959], ["C", "2i", 0.1229, 0.3105, 0.7351], ["C", "2i", 0.1332, 0.207, 0.5423], ["C", "2i", 0.3244, 0.8418, 0.947], ["C", "2i", 0.3223, 0.2024, 0.703], ["C", "2i", 0.3269, 0.1503, 0.6068], ["C", "2i", 0.3442, 0.7117, 0.7949], ["C", "2i", 0.4309, 0.6919, 0.9034], ["H", "2i", 0.036, 0.0161, 0.8771], ["H", "2i", 0.0334, 0.6634, 0.6403], ["H", "2i", 0.0989, 0.1641, 0.0539], ["H", "2i", 0.2197, 0.6413, 0.4722], ["H", "2i", 0.2298, 0.5521, 0.2986], ["H", "2i", 0.2341, 0.8212, 0.5784], ["H", "2i", 0.2841, 0.8235, 0.0347], ["H", "2i", 0.335, 0.5877, 0.9522], ["H", "2i", 0.3578, 0.3325, 0.1024], ["H", "2i", 0.4655, 0.9342, 0.9194], ["H", "2i", 0.472, 0.1597, 0.7525], ["H", "2i", 0.4801, 0.0649, 0.5818], ["O", "2i", 0.046, 0.5319, 0.1394], ["O", "2i", 0.1545, 0.1491, 0.4497], ["O", "2i", 0.2261, 0.0463, 0.2649], ["O", "2i", 0.2906, 0.3095, 0.8914], ["O", "2i", 0.4302, 0.6426, 0.7203], ["N", "2i", 0.1222, 0.3661, 0.8353], ["N", "2i", 0.1321, 0.824, 0.7951]], "relaxed_in": "r²SCAN+rVV10", "starting_structure": "a measured one from the Crystallography Open Database"}, "ground_state": {"method": "r²SCAN+rVV10", "program": "dft", "energy_above_hull_meV_per_atom": 316, "band_gap_eV": 2.66, "magnetic_order": "none"}, "notes_on_the_results": {"notes": ["Spin–orbit coupling doesn't change the gap in r²SCAN on this structure, and so is taken not to change HSE06's.", "The remaining notes are on the crystal's structure and ground state.", "Its volume ends 6% smaller than in the measured structure from which it began. The calculation leaves out thermal and zero-point expansion."]}, "run_times": {"this_property": ["HSE06 single point with band energies (62 atoms, 20 k-points, bands at 8 k-points): 61 s on 32 vCPUs (Intel Xeon).", "r²SCAN single point, 2 runs (62 atoms): 11 s (20 k-points) and 25 s (84 k-points) on 16 vCPUs (Intel Xeon).", "r²SCAN single point with band energies, 2 runs (62 atoms, 20 k-points): 27 s (bands at 52 k-points) and 32 s (bands at 81 k-points) on 16 vCPUs (Intel Xeon).", "r²SCAN+SOC single point with band energies (62 atoms, 20 k-points, with a search for the band edges over many further k-points): 34 s on 16 vCPUs (Intel Xeon).", "Together these used 67 vCPU-minutes.", "Of these, the runs added for a study of the band edges with spin–orbit coupling (methods run: r²SCAN, r²SCAN+SOC) used 34 vCPU-minutes.", "A calculation may also rest on runs that weren't added for it."]}}